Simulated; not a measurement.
{"formula": "Ba3As4", "space_group": "Fdd2", "property": "surface energy and band edges", "of": {"face": "(0 1 0)", "termination": "BaAs, with BaAs2 at 1.52 Å beneath it as cut"}, "method": {"name": "r²SCAN+rVV10 on a slab, with HSE06 for the band edges that are marked so", "program": "dft", "known_error": "In our tests on ten faces, ionisation energies were on average 0.4 eV off in HSE06 and 0.8 in r²SCAN, and up to 1.1 and 1.7 too low (MgO), and seven faces' affinities 0.3 and 0.4 eV off on average, and up to 0.9 and 1.2; the surface energy is untested."}, "notes": ["The band edges are the crystal's own, and leave out the face's states in the gap.", "The cut breaks 16.4 Ba–As (3.36 to 3.51 Å) bonds per nm², for the two new faces together.", "The slab is bare and stoichiometric. A learned potential (PET-OMat) chose its cut and starting positions, from which r²SCAN+rVV10 relaxed it, with its middle held. A reconstruction may have been missed."], "caution": "The crystal's structure or ground state is in some doubt; see the notes after the results.", "values": {"surface_energy_J_per_m2": 0.59, "ionisation_energy_eV": 3.25, "electron_affinity_eV": 2.63, "ionisation_energy_hse06_eV": 3.46, "electron_affinity_hse06_eV": 2.45, "gap_at_face_eV": 0.51, "filled_surface_states_above_valence_top_eV": 0.11, "tensile_surface_stress_averaged_over_directions_N_per_m": 0.8, "outer_atoms_move_out_from_slab_middle_A": {"As": -0.05, "Ba": -0.03}}, "structure": {"cell": {"a": 15.421, "b": 18.823, "c": 6.309}, "sites": [["Ba", "8a", 0, 0, 0], ["Ba", "16b", -0.001, 0.1675, 0.4907], ["As", "16b", 0.083, 0.0002, 0.4967], ["As", "16b", 0.0901, 0.3288, 0.498]], "relaxed_in": "r²SCAN+rVV10", "starting_structure": "a calculated one, made by putting other elements into a structure from the Materials Project or the Crystallography Open Database and relaxing it with the learned potential PET-OMat", "slab": {"atoms": 42, "thickness_A": 28.2, "surface_cell": {"a": 6.31, "b": 8.33, "gamma": 112.3}}}, "ground_state": {"method": "r²SCAN+rVV10", "program": "dft", "energy_above_hull_meV_per_atom": 0, "magnetic_order": "none"}, "notes_on_the_results": {"notes": ["The remaining notes are on the crystal's structure and ground state.", "At its size, the gap in r²SCAN+rVV10 is typically 20 to 40% too narrow, by our tests, and can be under half the real one."]}, "run_times": {"this_property": ["The learned potential PET-OMat, first guess at the structure, which DFT may not use (14 atoms): 8 s on 4 vCPUs (AMD EPYC).", "The learned potential PET-OMat, screening and relaxations of candidate slabs, 3 runs (at most 128 atoms): from 47 s (1 face) to 4.0 min (16 faces) on 16 vCPUs, summing to 5.8 min.", "r²SCAN+rVV10 relaxation in a fixed cell, 7 runs (cell with vacuum): from 29 s (28 atoms, 12 k-points, 5 steps) to 3.4 min (84 atoms, 10 k-points, 6 steps) on 16 vCPUs (AMD EPYC), summing to 9.6 min.", "r²SCAN+rVV10 single point, 13 runs: from 12 s (28 atoms, 6 k-points, cell with vacuum) to 3.6 min (84 atoms, 21 k-points, cell with vacuum) on 16 vCPUs (AMD EPYC), summing to 21 min.", "r²SCAN+rVV10 single point, 4 runs: from 23 s (28 atoms, 6 k-points, cell with vacuum) to 37 s (14 atoms, 80 k-points) on 4 vCPUs (AMD EPYC), summing to 2.0 min.", "r²SCAN+rVV10 single point with band energies, 2 runs (42 atoms, cell with vacuum): 78 s (15 k-points, bands at 17 k-points) and 81 s (20 k-points, bands at 20 k-points) on 16 vCPUs (AMD EPYC).", "r²SCAN+rVV10 single point with band energies, 2 runs (14 atoms, bands at 1 k-point): 15 s (45 k-points) and 21 s (75 k-points) on 4 vCPUs (AMD EPYC).", "HSE06 single point with band energies (14 atoms, 45 k-points, bands at 2 k-points): 38 s on 32 vCPUs (AMD EPYC).", "HSE06 single point, 3 runs (6 k-points, cell with vacuum): from 70 s (28 atoms) to 11 min (56 atoms) on 16 vCPUs (AMD EPYC), summing to 13 min.", "Together these used 14 vCPU-hours.", "These runs were for 4 cuts of its faces together."]}}